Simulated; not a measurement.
{"formula": "FeAu2ScO6", "space_group": "C2/c", "property": "relaxed structure and formation energy", "method": {"name": "r²SCAN+U (U = 2.5 eV on Fe)", "program": "our DFT code", "known_error": "On oxides and halides with a U in our tests, it missed measured formation enthalpies by 0.03 eV per atom and volumes by 1% on average. Its competing phases and elements may have used any of our builds. Put on one zero, their energies agreed within 0.13 meV per atom in nine of ten, but about one magnetic run in fifty ended in another state."}, "notes": ["A learned potential took the relaxation's first steps, and DFT finished it. No distortion of lower symmetry was looked for, except any that an order of spins or orbitals brings, so the crystal may be unstable against one.", "The values with spin–orbit coupling rest on a further run, with no atom moved and the spins started along c. All the others leave it out. In our tests on six compounds, our DFT code and VASP differed by 0.01 eV per atom on average in the coupling's effect on the formation energy.", "The hull is built from a list of measured and predicted phases of these elements, in the same method. Most of those were relaxed by a learned potential and then loosely by DFT, which in a few left the potential's cell as it was.", "The energies of the metals with a U, and of O₂, F₂ and Cl₂, each have a shift that is fitted to measured formation enthalpies.", "A label such as O1 counts that element's sites, in the structure's order.", "Our list of phases has no other structure of this formula, so none was compared.", "In our tests on oxides, the gap in r²SCAN with a U missed measured ones by 0.5 eV on average, and was about as often too wide as too narrow.", "r²SCAN+U can choose the wrong magnetic order, or give one to a crystal that really has none."], "values": {"formation_energy_eV_per_atom": -1.408, "energy_above_hull_meV_per_atom": 133, "band_gap_eV": 0.96, "gap_is_direct": false, "least_direct_gap_eV": 0.97, "density_g_per_cm3": 8.0, "volume_Å3_per_atom": 12.27, "magnetic_order": "antiferromagnetic", "kind_of_order_is_decided_in_this_method": true, "net_moment_μB_per_formula_unit": 0.0, "formation_energy_with_spin_orbit_eV_per_atom": -1.425, "band_gap_with_spin_orbit_eV": 0.96, "dimensions_of_bonding": 3, "is_polar": false, "nearest_neighbours_Å": {"Fe–O": 1.94, "Au–O": 1.97, "Sc–O": 2.02}, "neighbours": {"Fe": "6 O (2 at 1.94, 2 at 2.16 and 2 at 2.19 Å)", "Au": "4 O at 1.97 to 2.04 Å [AuO₄ square, angles 75 to 105°]", "Sc": "6 O (2 at 2.02, 2 at 2.10 and 2 at 2.20 Å)", "O1": "1 Fe at 1.94 Å, 1 Au at 1.98 Å and 1 Sc at 2.02 Å", "O2": "1 Au at 1.97 Å, 2 Sc at 2.10 and 2.20 Å and 1 Fe at 2.16 Å", "O3": "2 Au at 2.01 and 2.04 Å and 1 Fe at 2.19 Å"}, "shortest_distances_of_other_pairs_Å": {"Fe–Sc": 3.23, "Fe–Au": 3.25, "Au–Au": 3.33, "Au–Sc": 3.36, "Sc–Sc": 3.47}, "lowest_mixture_of_other_formulas": [{"formula": "Au3ScO6", "space_group": "C2/m", "share_of_atoms": 0.667, "formation_energy_eV_per_atom": -1.179, "structure_is_by_analogy": true}, {"formula": "Fe2O3", "space_group": "R-3c", "share_of_atoms": 0.25, "formation_energy_eV_per_atom": -1.703, "structure_is_from": "the Materials Project"}, {"formula": "Sc2O3", "space_group": "Ia-3", "share_of_atoms": 0.083, "formation_energy_eV_per_atom": -3.946, "structure_is_from": "the Materials Project"}], "energy_above_that_mixture_meV_per_atom": 133}, "structure": {"cell": {"a": 11.655, "b": 7.42, "c": 5.869, "beta": 104.79}, "sites": [["Fe", "4e", 0, 0.1897, 0.25], ["Au", "8f", 0.243, 0.1354, 0.7395], ["Sc", "4e", 0, 0.6251, 0.25], ["O", "8f", 0.0743, 0.1859, 0.585], ["O", "8f", 0.0869, 0.413, 0.1261], ["O", "8f", 0.1776, 0.1169, 0.2182]], "relaxed_in": "r²SCAN+U (U = 2.5 eV on Fe)", "before_relaxation": {"source": "a calculated one from the Alexandria database", "space_group": "C2/c", "cell": {"a": 11.823, "b": 7.532, "c": 5.955, "beta": 105.23}, "sites": [["Fe", "4e", 0, 0.1934, 0.25], ["Au", "8f", 0.2429, 0.1353, 0.7391], ["Sc", "4e", 0, 0.6254, 0.25], ["O", "8f", 0.0738, 0.1885, 0.5852], ["O", "8f", 0.0859, 0.4133, 0.1275], ["O", "8f", 0.1756, 0.1173, 0.2147]]}}, "notes_on_the_results": {"notes": ["Through its 6 O, Fe shares edges with 2 Au and 3 Sc, and corners with 4 Au. Through its 4 O, Au shares an edge with 1 Fe, and corners with 2 Fe, 2 Au (Au–O–Au 133°) and 3 Sc. Through its 6 O, Sc shares edges with 3 Fe and 2 Sc, and corners with 6 Au.", "The formation energy is relative to Fe's fitted energy, fcc Au, hcp Sc (ferromagnetic in r²SCAN, unlike the real metal; the moments lower that metal by about 40 meV per Sc atom) and O₂'s fitted energy.", "Occupations of the d shells' natural orbitals, out of 1 for each spin, with U = 2.5 eV on Fe: Fe, majority 1.00 × 2, 0.99 × 2, 0.98 and minority 0.28, 0.19, 0.13, 0.12, 0.07.", "The band gap is indirect, from the zone-boundary point k = (1, 0, −0.5) to the zone-boundary point k = (0, 0, 0.5). The least direct gap lies at the zone-boundary point k = (0, 0, 0.5). Here k is in the reciprocal axes of the conventional cell."]}, "run_times": {"relaxation_and_ground_state": ["The learned potential PET-OMat, first guess at the structure, which DFT may not use (20 atoms): 9 s on 4 vCPUs (AMD EPYC).", "Our DFT code, r²SCAN+U single point, 2 runs (20 atoms, 36 k-points, spin-polarised): 25 to 28 s each on 4 vCPUs (AMD EPYC).", "Our DFT code, r²SCAN+U single point, 15 runs (spin-polarised): from 9 s (20 atoms, 60 k-points, light settings) to 29 s (20 atoms, 168 k-points) on 16 vCPUs (AMD EPYC), summing to 4.9 min.", "Our DFT code, r²SCAN+U relaxation, 2 runs (20 atoms, 75 k-points, spin-polarised): 22 s (6 steps) and 27 s (8 steps) on 16 vCPUs (AMD EPYC).", "Our DFT code, r²SCAN+U search for the lowest filling of the orbitals (20 atoms, 12 k-points, spin-polarised, light settings): 43 s on 4 vCPUs (AMD EPYC).", "Our DFT code, r²SCAN+U single point (20 atoms, 60 k-points, light settings): 24 s on 4 vCPUs (AMD EPYC).", "Our DFT code, r²SCAN+U single point with band energies, 4 runs (20 atoms, spin-polarised): from 16 s (60 k-points, bands at 11 k-points) to 70 s (168 k-points, bands at 154 k-points) on 16 vCPUs (AMD EPYC), summing to 2.8 min.", "Our DFT code, r²SCAN+U+SOC single point with band energies (20 atoms, 60 k-points, bands at 11 k-points): 50 s on 16 vCPUs (AMD EPYC).", "Together these used 2.6 vCPU-hours."]}}